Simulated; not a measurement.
{"formula": "NaMgCrF6", "space_group": "P-31c", "property": "magnetic ordering temperature, exchange couplings and magnons", "method": {"name": "r²SCAN+U (U = 1 eV on Cr) fit to collinear orders' energies, with a classical Monte Carlo", "program": "The DFT code and UppASD 6.0.2", "known_error": "On oxides and fluorides with a U it was mostly too low, and came within a quarter of the measured ordering temperature for 7 of 9 in our first test but only 1 of 11 in a second, where it gave 0.1 to 2 times the measured one, and it was far too high for a ferromagnetic iodide."}, "notes": ["These values belong to the calculated collinear order, which may well not be the real one, and another order would have others.", "The couplings are from the energies of collinear orders, with the relaxed crystal held. 10 runs were made, in cells of up to 36 atoms. The k-meshes have 24 to 48 points.", "The Curie–Weiss temperature is much rougher than an ordering temperature, and can have the wrong sign where couplings compete.", "A coupling's neighbours are the number of such pairs that an atom of its first site has, on average.", "With the same couplings, quantum spins S would have mean-field and Curie–Weiss temperatures (S + 1)/S times as large as these classical ones.", "With a U the couplings and magnons may still be too strong. Classical spins order too low, which can hide that in the temperature.", "The remaining notes are on the crystal's structure and ground state.", "In our tests on five chlorides and bromides, the gap in r²SCAN with a U was up to 1.5 eV too narrow. We have tested no fluoride, whose gap may be several eV too narrow.", "r²SCAN+U can choose the wrong magnetic order, or give one to a crystal that really has none."], "caution": "The crystal's structure or ground state is in some doubt; see the notes after the results.", "structure": {"cell": {"a": 5.167, "c": 9.629}, "sites": [["Na", "2b", 0, 0, 0], ["Mg", "2c", "1/3", "2/3", 0.25], ["Cr", "2d", "2/3", "1/3", 0.25], ["F", "12i", 0.0106, 0.3668, 0.6422]], "relaxed_in": "r²SCAN+U (U = 1 eV on Cr)", "starting_structure": "a calculated one from the Alexandria database"}, "values": {"curie_temperature_K": 0.35, "mean_field_temperature_K": 0.43, "curie_weiss_temperature_K": 0.43, "model_keeps_the_order": true, "magnon_bandwidth_meV": 0.1, "spin_wave_stiffness_meV_Å2": 0.37, "exchange_stiffness_pJ_per_m": 0.0, "mean_spins_with_what_they_induce_μB": {"Cr": 3.0}, "chief_couplings": [{"pair": "Cr–Cr", "distance_Å": 5.17, "neighbours": 6, "J_meV": 0.01}, {"pair": "Cr–Cr", "distance_Å": 5.66, "neighbours": 6, "J_meV": 0.01}, {"pair": "Cr–Cr", "distance_Å": 7.67, "neighbours": 6, "J_meV": 0.0}]}, "ground_state": {"method": "r²SCAN+U", "program": "dft", "energy_above_hull_meV_per_atom": 7, "magnetic_order": "ferromagnetic", "kind_of_order_is_decided_in_this_method": false}, "notes_on_the_results": {"notes": ["They are fitted to E = −Σ J e·e over pairs of unit vectors, so a positive J favours parallel spins. There are 3 couplings, out to 7.7 Å, which take in those of longer bonds. The fit misses the energies by 0.00 meV per spin, where those energies span 0.07 meV per spin.", "All of one atom's couplings add up to: Cr +0.11 meV.", "In the model this order is stable against every small turn, so no spiral, canting or other order lies lower.", "The magnons are from linear spin-wave theory without anisotropy. Their stiffness is the geometric mean of three principal values that run from 0.30 to 0.54 meV Å².", "The remaining notes are on the crystal's structure and ground state.", "The magnetic order is undecided, since the lowest states are too close to rank with confidence."]}, "run_times": {"this_property": ["r²SCAN+U single point, 2 runs (18 atoms, 48 k-points, spin-polarised): 14 to 19 s each on 4 vCPUs (Intel Xeon).", "r²SCAN+U single point, 8 runs (36 atoms, spin-polarised): from 7 s to 23 s (both of those: 24 k-points) on 16 vCPUs, summing to 1.8 min.", "UppASD, classical Heisenberg Monte Carlo temperature scan with the model's ground state and spin waves (2 spins and 18 couplings per cell, supercells of some thousands of spins): 17 s on 16 vCPUs (Intel Xeon).", "Together these used 36 vCPU-minutes."]}}